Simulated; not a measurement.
{"material": "AlN with Mg on 25% of the cation sites and V on 12.5% of the cation sites, stress-free", "series": ["AlN with 12 Mg on cation sites and 6 X on cation sites, in a cell of 48 formula units, stress-free: the element X changes", "AlN with 2n Mg on cation sites and n V on cation sites, in a cell of 48 formula units, stress-free: the number n changes", "AlN with 12 X on cation sites and 6 V on cation sites, in a cell of 48 formula units, stress-free: the element X changes"], "method": "Plane-wave PAW DFT in our DFT code, with static nuclei, in a neutral periodic cell of 48 formula units, Al30Mg12V6N48. Structures were searched with the learned potential PET-MAD, which also proposed the steps, and relaxed on r²SCAN+rVV10's forces at the k-point (¼, ¼, ¼). Values in r²SCAN, PBEsol and LDA are each relaxed again in that functional, on its own lattice, and HSE06's are single points on the r²SCAN+rVV10 structures. Energies, gaps and charges are taken on four k-points that include Γ, after a search for lower electronic states, which also tries spin in the main method, and in the others if the gap is narrow. A gap is between the last filled and the first empty level there, a defect's included. The smooth cutoff is centred at 570 eV, or 510 eV in HSE06. The cell's size and c/a are free, and it keeps its hexagonal shape. The cations are in one fixed quasi-random arrangement. Coordinations are Hoppe's effective ones, with their weighted bond lengths. The dopants' and vacancies' sites aren't searched again in the reversed state, so it can differ in energy. Uniform reversal is a climbing elastic band on which the columns of atoms along c are held in step. The atoms are otherwise free. A barrier is its top over the starting state. That top wasn't tested for a second unstable direction, so a lower way may lie beside it. The polarisation is half the charge that a reversal moves along c, by Berry phases. Those phases, and the images' and the reversed state's energies, are at (¼, ¼, ¼). The steepest slope is the field along c at which the band's own path would run downhill throughout. Nothing is relaxed in a field, so it only estimates the intrinsic coercive field. Real films switch by nuclei and moving walls, at lower fields. The free path holds no atoms, and its barrier depends on the cell's size. It was searched with PET-MAD, on which its way between the saddles rests. The other methods have only the saddle that is highest in the main one.", "known_errors": ["The checks against measurements give mean differences, for r²SCAN+rVV10 unless another method is named. Our marks were set beforehand. A value's is in brackets, and changes between compositions or stresses have to be within 50% of their size, with 80% going the right way.", "The polarisation, against the remanent one of AlScN, AlBN, AlYN, AlGdN, GaScN and ZnMgO films: 7% off on 15 values (mark 10%); the changes are 37% off; 6 of 6 go the right way. This met our marks.", "The steepest slope of a uniform reversal's energy against its polarisation, in stress-free cells, against alloy films' coercive fields: 4.0 times as large on 9 values (mark 50%). This missed our marks. In clamped AlScN it's 6 times. Films switch by nuclei and moving walls.", "That slope's relative changes, against those of coercive fields: the changes are 39% off; 12 of 14 go the right way. This met our marks.", "Barriers have no measured values. Other dopants weren't checked, nor the effects of vacancies.", "VASP's r²SCAN+rVV10 differs by 1% on 6 barriers (of 228 meV per formula unit on average).", "In undoped crystals, on 24 barriers (of 409 meV per formula unit on average), the differences from the RPA are 3% for r²SCAN+rVV10, 4% for r²SCAN, 8% for PBEsol, 4% for LDA and 2% for HSE06.", "The free path is searched twice, the second time harder, and the lower sound one is kept. ", "Our DFT code warns that the Berry phases' mesh is coarse, but 2×2×4 k-points changed 7 polarisations by 0.2% at most.", "Another quasi-random arrangement of the dopants changed 12 uniform barriers by 4% on average, and 19 meV per formula unit at most."], "starting_state": {"r²SCAN+rVV10": {"a_A": 3.179, "c_A": 5.022, "c_over_a": 1.58, "mean_u": 0.3846, "least_and_most_buckling_of_a_column_A": [0.41, 0.72], "volume_per_cation_site_A3": 21.98, "by_element": {"Al": {"coordination": 3.8, "bond_A": 1.89, "bader_charge_e": 2.49}, "V": {"coordination": 3.9, "bond_A": 1.821, "bader_charge_e": 2.0}, "Mg": {"coordination": 3.9, "bond_A": 2.029, "bader_charge_e": 1.7}, "N": {"coordination": 3.7, "bond_A": 1.903, "bader_charge_e": -2.23}}}, "gap_eV": {"r²SCAN+rVV10": 0.53, "HSE06": 1.39}}, "uniform_reversal": {"by the layered hexagonal structure": {"motion": "Each buckled layer flattens, and buckles the other way.", "barrier_meV_per_formula_unit": {"r²SCAN+rVV10": 79.2, "r²SCAN": 88.0, "PBEsol": 59.7, "LDA": 52.6, "HSE06": 88.6}, "polarisation_uC_per_cm2": {"r²SCAN+rVV10": 127.9, "r²SCAN": 127.8, "PBEsol": 126.5, "LDA": 128.1}, "steepest_slope_as_a_field_there_and_back_MV_per_cm": {"r²SCAN+rVV10": [15.5, 15.3], "r²SCAN": [16.7, 16.3], "PBEsol": [12.4, 12.5], "LDA": [11.7, 11.8]}, "reversed_state's_energy_meV_per_formula_unit": {"r²SCAN+rVV10": -1.1, "r²SCAN": -1.1, "PBEsol": -1.2, "LDA": -1.1}, "r²SCAN+rVV10": {"anions'_mean_travel_against_the_cations_A": 1.157, "effective_charge_of_an_anion_over_that_travel_e": -3.03, "images": {"charge_switched_uC_per_cm2": [0.0, 7.7, 18.2, 33.6, 50.9, 69.4, 106.5, 153.4, 186.1, 213.9, 233.8, 247.2, 255.8], "energy_meV_per_formula_unit": [0.0, 9.5, 32.1, 58.8, 73.9, 78.1, 69.3, 71.0, 78.9, 67.4, 38.3, 10.1, -1.1], "largest_force_left_eV_per_A": 0.08}}, "top": {"r²SCAN+rVV10": {"a_A": 3.309, "c_A": 4.399, "c_over_a": 1.329, "mean_u": 0.5485, "least_and_most_buckling_of_a_column_A": [-0.26, -0.14], "volume_per_cation_site_A3": 20.86, "by_element": {"Al": {"coordination": 4.1, "bond_A": 1.918, "bader_charge_e": 2.51}, "V": {"coordination": 3.9, "bond_A": 1.852, "bader_charge_e": 2.0}, "Mg": {"coordination": 4.4, "bond_A": 2.053, "bader_charge_e": 1.7}, "N": {"coordination": 4.0, "bond_A": 1.931, "bader_charge_e": -2.25}}}, "gap_eV": {"r²SCAN+rVV10": 0.84, "HSE06": 1.62}}}}, "lowest_free_path_found": {"search": "PET-MAD relaxed 10 paths, towards 1 reversed state. The one that was kept, by its r²SCAN+rVV10 top, began as the route by the layered hexagonal structure, taken by single columns. It has 19 high summits in PET-MAD, of which r²SCAN+rVV10 refined 1.", "barrier_meV_per_formula_unit": {"r²SCAN+rVV10": 67.6, "r²SCAN": 64.6, "PBEsol": 65.2, "HSE06": 65.2}, "r²SCAN+rVV10": {"barrier_eV_per_cell": 3.24, "barrier_over_the_lowest_uniform_one": 0.85, "columns_at_the_top": {"under a fifth of the way": 7, "on their way": 1, "over four fifths of the way": 16}}, "top": {"r²SCAN+rVV10": {"a_A": 3.191, "c_A": 5.063, "c_over_a": 1.587, "mean_u": 0.5432, "least_and_most_buckling_of_a_column_A": [-0.71, 0.72], "volume_per_cation_site_A3": 22.33, "by_element": {"Al": {"coordination": 3.8, "bond_A": 1.883, "bader_charge_e": 2.5}, "V": {"coordination": 3.7, "bond_A": 1.816, "bader_charge_e": 2.0}, "Mg": {"coordination": 3.8, "bond_A": 2.034, "bader_charge_e": 1.7}, "N": {"coordination": 3.6, "bond_A": 1.898, "bader_charge_e": -2.23}}}, "gap_eV": {"r²SCAN+rVV10": 0.73, "HSE06": 1.58}}}, "changes": {"from": "AlN, stress-free", "the barrier to uniform reversal by the layered hexagonal structure, in meV per formula unit": {"r²SCAN+rVV10": -147.0, "r²SCAN": -146.8, "PBEsol": -134.8, "LDA": -141.5, "HSE06": -135.0, "methods_agree_on_the_sign": "yes"}, "the barrier on the lowest free path found, in meV per formula unit": {"r²SCAN+rVV10": -27.4, "r²SCAN": -26.8, "HSE06": -26.8, "methods_agree_on_the_sign": "yes"}, "the polarisation that reverses by the layered hexagonal structure, in μC/cm²": {"r²SCAN+rVV10": -7.1, "r²SCAN": -6.9, "PBEsol": -7.3, "LDA": -7.9, "methods_agree_on_the_sign": "yes"}}, "r²SCAN+rVV10_structure_at_the_top_by_the_layered_hexagonal_structure": {"cell_A": [[9.928, 0.0, 0.0], [0.0, 11.464, 0.0], [0.0, 0.0, 8.799]], "fractional_positions": {"Al": "0.9956 0.0047 0.9484; 0.1660 0.2531 0.9549; 0.9950 0.9998 0.4689; 0.1644 0.2506 0.4656; 0.9995 0.1673 0.7012; 0.1573 0.4181 0.7053; 0.9945 0.6656 0.1788; 0.1693 0.9249 0.1828; 0.9988 0.5000 0.4613; 0.9942 0.6648 0.7388; 0.1658 0.9220 0.7328; 0.3319 0.1627 0.1915; 0.5032 0.4156 0.2098; 0.5039 0.2477 0.4506; 0.3345 0.4991 0.9565; 0.5011 0.7468 0.9559; 0.5001 0.9206 0.2215; 0.5056 0.9196 0.6913; 0.8319 0.2522 0.9491; 0.6677 0.1615 0.1890; 0.6695 0.0045 0.4576; 0.8302 0.2480 0.4706; 0.6700 0.1598 0.7226; 0.8362 0.4174 0.7076; 0.6669 0.4970 0.9471; 0.8310 0.9200 0.2028; 0.6722 0.4957 0.4714; 0.8355 0.7544 0.4636; 0.6737 0.6657 0.6979; 0.8306 0.9173 0.7114", "V": "0.0002 0.1626 0.2143; 0.1562 0.7558 0.4601; 0.3382 0.1652 0.7193; 0.3378 0.6638 0.2142; 0.3275 0.6704 0.7007; 0.6694 0.6591 0.2167", "Mg": "0.1627 0.4198 0.2130; 0.9989 0.4935 0.9607; 0.1695 0.7515 0.9659; 0.3428 0.9975 0.9622; 0.4997 0.2546 0.9698; 0.3301 0.0038 0.4596; 0.5022 0.4149 0.7054; 0.3330 0.4929 0.4680; 0.5064 0.7499 0.4682; 0.6649 0.9945 0.9602; 0.8394 0.4155 0.2122; 0.8267 0.7553 0.9569", "N": "0.0046 0.0017 0.2393; 0.1616 0.2361 0.2365; 0.0003 0.1645 0.4799; 0.1568 0.4101 0.4888; 0.9975 0.0045 0.7278; 0.1633 0.2491 0.7302; 0.9994 0.1699 0.9905; 0.1800 0.4121 0.9767; 0.9998 0.5181 0.2491; 0.1648 0.7561 0.2389; 0.0064 0.6771 0.5000; 0.1513 0.9081 0.5002; 0.9974 0.5020 0.7195; 0.1743 0.7495 0.7290; 0.9987 0.6673 0.9706; 0.1569 0.9252 0.9686; 0.3293 0.0014 0.2294; 0.4991 0.2454 0.2295; 0.3316 0.1816 0.4968; 0.5124 0.4102 0.4717; 0.3389 0.0024 0.7251; 0.4945 0.2334 0.7312; 0.3214 0.1712 0.9716; 0.5000 0.4299 0.9916; 0.3451 0.5139 0.2344; 0.4979 0.7379 0.2356; 0.3183 0.6749 0.4815; 0.5091 0.9208 0.4713; 0.3209 0.5157 0.7297; 0.4972 0.7459 0.7290; 0.3425 0.6617 0.9918; 0.5018 0.8985 0.9992; 0.6682 0.0024 0.2381; 0.8391 0.2323 0.2409; 0.6666 0.1681 0.4935; 0.8338 0.4122 0.4857; 0.6672 0.9956 0.7239; 0.8382 0.2486 0.7269; 0.6763 0.1701 0.9729; 0.8207 0.4096 0.9790; 0.6624 0.5086 0.2404; 0.8326 0.7490 0.2398; 0.6799 0.6609 0.4738; 0.8345 0.9186 0.4792; 0.6764 0.5069 0.7285; 0.8302 0.7528 0.7221; 0.6560 0.6591 0.9990; 0.8452 0.9241 0.9882"}}, "run_times": ["one route's r²SCAN+rVV10 relaxations and elastic bands in our DFT code, with starts and steps from PET-MAD (96 atoms): 1,453 s on 8 vCPUs (Intel Xeon).", "a search for paths with PET-MAD, and its r²SCAN+rVV10 saddles in our DFT code, 2 runs (96 atoms): 2,429 to 4,323 s each on 16 vCPUs (AMD EPYC, Intel Xeon).", "r²SCAN+rVV10 single points in our DFT code, with a search for lower electronic states and Bader charges (96 atoms): 988 s on 8 vCPUs (AMD EPYC).", "the phases, bands and saddle relaxed again in r²SCAN, in our DFT code, with steps from PET-MAD (96 atoms): 2,182 s on 8 vCPUs (Intel Xeon).", "r²SCAN single points in our DFT code, with a search for lower electronic states (96 atoms): 937 s on 8 vCPUs (Intel Xeon).", "the phases, bands and saddle relaxed again in PBEsol, in our DFT code, with steps from PET-MAD (96 atoms): 381 s on 8 vCPUs (AMD EPYC).", "PBEsol single points in our DFT code, with a search for lower electronic states (96 atoms): 679 s on 8 vCPUs (AMD EPYC).", "the phases, bands and saddle relaxed again in LDA, in our DFT code, with steps from PET-MAD (96 atoms): 550 s on 8 vCPUs (Intel Xeon).", "LDA single points in our DFT code, with a search for lower electronic states (96 atoms): 599 s on 8 vCPUs (AMD EPYC).", "HSE06 single points in our DFT code, with a search for lower electronic states (96 atoms): 141 s on one H100.", "r²SCAN+rVV10 single points in our DFT code, with a search for lower electronic states and Berry phases (96 atoms): 678 s on 8 vCPUs (AMD EPYC).", "r²SCAN single points in our DFT code, with a search for lower electronic states and Berry phases (96 atoms): 723 s on 8 vCPUs (Intel Xeon).", "PBEsol single points in our DFT code, with a search for lower electronic states and Berry phases (96 atoms): 337 s on 8 vCPUs (Intel Xeon).", "LDA single points in our DFT code, with a search for lower electronic states and Berry phases (96 atoms): 383 s on 8 vCPUs (Intel Xeon)."]}